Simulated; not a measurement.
{"what": "The passage of one Cs atom through monolayer 1T-HfS₂ with no defect.", "series": ["Metals through monolayer 1T-HfS₂ with no defect (the metal changes)", "Cs through openings in monolayer 1T-HfS₂ (the opening changes)", "Cs through sheets with no defect (the sheet changes)"], "method": "Plane-wave PAW DFT in our DFT code, with a smooth cutoff about 330 eV, Gaussian smearing of 0.01 eV, a dipole correction and a search for lower electronic states at each minimum and top. Structures, and every value that names no other method, are from r²SCAN+rVV10 on Γ alone, at its own lattice constant. The values of HSE06+rVV10, rev-vdW-DF2, RPBE are single points at those structures, and not their own minima or saddles. HSE06's rVV10 has our DFT code's own fitted damping. RPBE has no dispersion. Each value under energies includes the change that r²SCAN+rVV10 gave on a Γ-centred 3×3 k-mesh. The periodic cell is neutral, with one guest, and the sheet free-standing, with no substrate, metal film or field. Energies are static, with no zero-point or thermal terms, and with collinear spin and no spin–orbit coupling.", "search": "The learned potential PET-MAD-S 1.6 proposed the structures: it dropped the atom on up to ten spots of each face (or of one, where they're alike) and put it at 16 random places in the sheet, all within 2.4 Å of the cell's middle, and relaxed 4 ways through, of which 2 had their minima relaxed in DFT. The minima and tops given here were then relaxed in r²SCAN+rVV10, with every atom free and the cell fixed, the tops by a climbing elastic band. The atom was also dropped on any of the usual sites that those lacked in r²SCAN+rVV10 itself. The path is the lowest over all those hops, which may be joined through copies by symmetry. Hops that looked far lower than the highest weren't climbed. No path was tried on which the atom stays behind in place of one of the sheet's, so a lower route may exist.", "lab_check": "The barriers are unchecked, as we found no measured one for a metal's passage through a known opening. Against related measurements, mostly on supported sheets or bulk crystals, r²SCAN+rVV10 missed two of our marks. Taking a top under the free atom's energy plus 0.3 eV as passable, it gave 4 of 5 reported outcomes (3 of them inferred with DFT's help), but not the only one that was blocked, Au at bilayer silica. For K on graphene it gave a binding 46% (0.46 eV) stronger, and a height just over 7% lower, than those on graphite, against marks of 25% and 7%. It met our marks on 6 bond lengths in graphene's holes (1.2% off on average; 4 are EXAFS fits of N-doped carbon powders) and on adatoms' sites and magnetism (5 of 6 right, but not Co's site).", "known_errors": "The search can miss a lower path or minimum. A second one, with other random starts and twice the effort, moved 5 of 58 random cases' barriers by over 0.1 eV: one down by 0.4 eV (53%), and four up by 8 to 14%. Another learned potential led DFT to a barrier over 0.1 eV lower in 2 of 27 (by 4 to 5%), and to such a deeper minimum in 1 of 28 (by 7% of its binding). Cells about twice as large moved 10 barriers by 0.05 eV on average (1.5% of their mean, but 45% of the smallest), and their binding energies by up to 7%, though the cases that depend most on the k-mesh weren't among them. In 4 cases VASP, on the same structures, differed by up to 0.02 eV in the barrier (at most 8%) and up to 0.13 eV in the binding energy (29% of that one).", "definitions": "A minimum counts if the guest has pulled none of the sheet's atoms from its place, or else only where no other was found. A landing is the lowest such one that an atom dropped from that side relaxed into, which can lie within the sheet, or at which the proposed paths stopped at over 1.9 Å from the middle on that side, if the way from there has the same top. A barrier is the path's top over that landing, so it leaves out the energy to get away again afterwards. The binding energy is the free atom's and the empty sheet's, less that of the deepest minimum that counts, which needn't lie on the path. A height is over the sheet's middle plane, as that lies about the atom. The solid metal is bcc Cs.", "doubts": ["Some of these results are doubtful; see the notes after them."], "empty_sheet": {"cell": "Hf16S32", "unstrained_lattice_constant_A": 3.633, "faces_are_alike": true, "widest_straight_channel_radius_to_the_nuclei_A": 1.21, "cell_moment_muB": {"r²SCAN+rVV10": 0.0, "HSE06+rVV10": 0.0, "rev-vdW-DF2": 0.0, "RPBE": 0.0}, "highest_filled_and_lowest_empty_level_from_the_upper_vacuum_eV": {"r²SCAN+rVV10": [-6.69, -5.09], "HSE06+rVV10": [-7.04, -4.94]}}, "free_atom_moment_muB": {"r²SCAN+rVV10": 1.0, "HSE06+rVV10": 1.0, "rev-vdW-DF2": 1.0, "RPBE": 1.0}, "energies": {"barrier_from_above_eV": {"r²SCAN+rVV10": 8.71, "HSE06+rVV10": 8.66, "rev-vdW-DF2": 7.94, "RPBE": 7.79}, "binding_energy_eV": {"r²SCAN+rVV10": 3.0, "HSE06+rVV10": 2.89, "rev-vdW-DF2": 2.85, "RPBE": 2.47}, "top_over_the_free_atom_eV": {"r²SCAN+rVV10": 5.71, "HSE06+rVV10": 5.77, "rev-vdW-DF2": 5.09, "RPBE": 5.33}, "deepest_minimum_over_the_solid_metal_eV": {"r²SCAN+rVV10": -2.22}, "top_over_the_solid_metal_eV": {"r²SCAN+rVV10": 6.49}}, "agreement": {"barrier_from_above": "The 4 functionals span 0.92 eV (11% of r²SCAN+rVV10's value), and agree on the sign.", "binding_energy": "The 4 functionals span 0.53 eV (18% of r²SCAN+rVV10's value), and agree on the sign.", "top_over_the_free_atom": "The 4 functionals span 0.68 eV (12% of r²SCAN+rVV10's value), and agree on the sign."}, "rates": {"about": "log₁₀ of the passages a second of an atom at the upper landing, by Arrhenius's law with an assumed, and not calculated, attempt frequency of 10¹³ per second. It leaves out getting away on the far side, and the atom's leaving by easier ways.", "at_100_C": {"r²SCAN+rVV10": -104.6, "HSE06+rVV10": -104.0, "rev-vdW-DF2": -94.2, "RPBE": -92.2, "spread_in_decades": 12.4}, "at_400_C": {"r²SCAN+rVV10": -52.2, "HSE06+rVV10": -51.8, "rev-vdW-DF2": -46.4, "RPBE": -45.3, "spread_in_decades": 6.9}}, "landing_from_above": {"height_A": 4.11, "nearest_neighbours_A": {"S": [3.38, 3.38, 3.38]}, "guest_hirshfeld_moment_muB": 0.0, "guest_bader_charge_e": 0.9, "largest_move_of_a_sheet_atom_A": 0.08, "cell_moment_muB": {"r²SCAN+rVV10": 1.0, "HSE06+rVV10": 1.0, "rev-vdW-DF2": 1.0, "RPBE": 1.0}, "about_the_moments": "On the finer k-mesh r²SCAN+rVV10 gives the cell 0.34 μB, so these moments, and the splitting of any levels, come partly from the coarser one.", "highest_filled_and_lowest_empty_level_from_the_upper_vacuum_eV": {"r²SCAN+rVV10": [-3.7, -3.63], "HSE06+rVV10": [-3.73, -3.49]}}, "top_of_the_path": {"height_A": 0.2, "nearest_neighbours_A": {"Hf": [2.89, 3.21, 3.38, 3.96, 4.17], "S": [2.91, 3.03, 3.21, 3.27, 3.36, 3.37]}, "guest_hirshfeld_moment_muB": 0.0, "guest_bader_charge_e": 0.71, "sheet_bonds_opened": ["Hf–S from 2.54 to 5.91 Å", "Hf–S from 2.54 to 5.65 Å", "Hf–S from 2.54 to 4.87 Å", "Hf–S from 2.54 to 4.26 Å"], "largest_move_of_a_sheet_atom_A": 1.93, "cell_moment_muB": {"r²SCAN+rVV10": 1.0, "HSE06+rVV10": 1.0, "rev-vdW-DF2": 1.0, "RPBE": 1.0}, "about_the_moments": "On the finer k-mesh r²SCAN+rVV10 gives the cell 0.11 μB, so these moments, and the splitting of any levels, come partly from the coarser one.", "highest_filled_and_lowest_empty_level_from_the_upper_vacuum_eV": {"r²SCAN+rVV10": [-5.07, -4.9], "HSE06+rVV10": [-5.12, -4.74]}, "energy_of_bending_the_sheet_alone_eV": 6.01}, "path": {"about": "From above to below, in r²SCAN+rVV10, without the finer mesh. Energies count from the landing from above, and the images' include the smearing's entropy.", "steps": [{"minimum_eV": 0.0, "height_A": 4.11, "nearest_neighbours_A": {"S": [3.38, 3.38, 3.38]}}, {"hop": "climbed", "top_eV": 8.16, "images_height_A": [4.11, 4.19, 4.47, 3.51, 0.2, -3.65, -4.53, -4.28, -4.11], "images_eV": [0.0, 0.17, 3.08, 5.68, 8.16, 6.03, 3.3, 1.17, 0.0], "images_cell_moment_muB": [1.0, 1.0, 1.0, 1.0, 1.0, 1.0, 1.0, 1.0, 1.0]}, {"minimum_eV": 0.0, "height_A": -4.11, "nearest_neighbours_A": {"S": [3.38, 3.38, 3.38]}}]}, "structures": {"about": "Cartesian positions in Å, from r²SCAN+rVV10, of the guest and of 24 of the sheet's atoms about its way.", "cell": [[14.533, 0.0, 0.0], [-7.267, 12.586, 0.0], [0.0, 0.0, 17.0]], "empty": ["Hf -0.91 1.57 0.00", "S 0.91 0.52 1.44", "S -0.91 -0.52 -1.44", "Hf -2.73 4.72 0.00", "S -0.91 3.67 1.44", "S -2.72 2.62 -1.44", "Hf 0.91 -1.57 0.00", "S 2.73 -2.62 1.44", "S 0.91 -3.67 -1.44", "Hf 2.72 1.57 0.00", "S 4.54 0.53 1.44", "S 2.73 -0.52 -1.44", "Hf 0.91 4.72 0.00", "S 2.72 3.67 1.44", "S 0.91 2.62 -1.44", "Hf 4.54 -1.57 0.00", "S 4.54 2.62 -1.44", "Hf -4.54 1.57 0.00", "S -2.73 0.53 1.44", "S -4.54 -0.52 -1.44", "Hf -0.91 -4.72 0.00", "Hf -2.72 -1.57 0.00", "S -0.91 -2.62 1.44", "S -2.72 -3.67 -1.44"], "landing_from_above": ["Cs -0.91 -0.53 4.07", "Hf -0.91 1.59 -0.07", "S 0.90 0.52 1.41", "S -0.90 -0.52 -1.47", "Hf -2.73 4.73 0.01", "S -0.91 3.64 1.43", "S -2.74 2.64 -1.45", "Hf 0.92 -1.58 -0.07", "S 2.70 -2.61 1.44", "S 0.92 -3.69 -1.45", "Hf 2.75 1.59 -0.02", "S 4.53 0.52 1.46", "S 2.74 -0.52 -1.46", "Hf 0.91 4.73 0.01", "S 2.72 3.66 1.46", "S 0.92 2.63 -1.47", "Hf 4.55 -1.57 0.01", "S 4.56 2.63 -1.42", "Hf -4.57 1.59 -0.02", "S -2.72 0.52 1.42", "S -4.56 -0.52 -1.45", "Hf -0.91 -4.75 -0.02", "Hf -2.74 -1.58 -0.08", "S -0.91 -2.62 1.41", "S -2.72 -3.69 -1.47"], "top_of_the_path": ["Cs 0.25 0.50 -0.08", "Hf -1.58 1.97 -1.76", "S 1.62 0.19 2.88", "S -1.55 -0.24 -2.82", "Hf -2.89 4.86 -0.45", "S -1.12 3.34 0.46", "S -3.50 3.16 -2.40", "Hf 1.48 -1.92 1.64", "S 3.34 -3.16 2.40", "S 1.08 -3.24 -0.57", "Hf 3.21 1.27 1.37", "S 5.24 0.40 2.26", "S 2.92 -0.66 -0.15", "Hf 0.81 4.60 -0.62", "S 2.33 3.64 1.32", "S 0.59 2.90 -2.40", "Hf 4.93 -1.79 0.78", "S 4.30 2.30 -0.82", "Hf -4.85 1.73 -0.60", "S -2.76 0.62 0.23", "S -5.13 -0.45 -2.10", "Hf -0.86 -4.51 0.48", "Hf -3.07 -1.32 -1.24", "S -0.80 -2.67 2.10", "S -2.39 -3.74 -1.47"]}, "notes_on_the_results": {"doubts": ["The finer k-mesh moved r²SCAN+rVV10's barrier from 8.16 to 8.71 eV, so it probably depends on the cell's size too. On that mesh the guest leaves a band partly filled, which at this coverage costs an energy that a lone atom wouldn't pay."]}, "run_times": ["relaxation with r²SCAN+rVV10 in our DFT code (3 atoms): 8 s on 8 vCPUs (AMD EPYC).", "starting structures, relaxed by the learned potential PET-MAD-S 1.6 (48 atoms): 26 s on 4 vCPUs (AMD EPYC).", "r²SCAN+rVV10 relaxations in our DFT code, with searches for lower electronic states, 7 runs (48 to 49 atoms): 41 to 268 s each on 16 vCPUs (AMD EPYC, Intel Xeon).", "a search for resting places and paths, by the learned potential PET-MAD-S 1.6 (49 atoms): 734 s on 8 vCPUs (AMD EPYC).", "r²SCAN+rVV10 climbing elastic band in our DFT code, with a search for lower electronic states at its top, 2 runs (49 atoms): 458 to 571 s each on 16 vCPUs (AMD EPYC).", "single points in our DFT code, with searches for lower electronic states, by r²SCAN+rVV10, rev-vdW-DF2, RPBE, 4 runs (1 to 49 atoms): 49 to 606 s each on 16 vCPUs (AMD EPYC, Intel Xeon).", "HSE06+rVV10 single point in our DFT code, started from r²SCAN+rVV10's, with searches for lower electronic states, 2 runs (49 atoms): 28 to 32 s each on one H100.", "single points in our DFT code, with searches for lower electronic states, by r²SCAN+rVV10 (48 atoms): 37 s on 16 vCPUs (AMD EPYC).", "HSE06+rVV10 single point in our DFT code, started from r²SCAN+rVV10's, with searches for lower electronic states, 2 runs (1 to 48 atoms): 10 to 24 s each on one H200.", "r²SCAN+rVV10 relaxation of the solid metal in our DFT code (1 atoms): 21 s on 8 vCPUs (AMD EPYC)."]}